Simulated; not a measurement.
{"formula": "YbB6", "space_group": "Pm-3m", "property": "relaxed structure and ground state", "method": {"name": "r²SCAN", "program": "VASP 6.6.1", "in_general": "The crystal is relaxed with density functional theory in VASP, a plane-wave PAW code, using r²SCAN, a meta-GGA functional, with spin. DFT starts from a learned potential's guess (PET-MAD or PET-OMat) where that lies near the starting structure, and from the starting structure too where the guess goes far. A few collinear magnetic orders are tried wherever a moment survives, and the relaxation keeps the starting symmetry unless such an order lowers it. All this is at 0 K, for perfectly ordered crystals, without zero-point energy, spin–orbit coupling, a Hubbard U or long-range dispersion forces. VASP gives the energies, forces and stresses, and our own optimiser moves the atoms and the cell, with the stress corrected for the finite cutoff.", "caveats": ["r²SCAN binds trivalent Yb too weakly, by about 0.6 eV for each Yb atom beyond its usual error, and divalent YbCl₂ by 0.4, in our tests against measurement. It also puts Yb's filled 4f levels too high, which narrows the gap of a compound of divalent Yb or closes it."]}, "notes": ["r²SCAN binds trivalent Yb too weakly, by about 0.6 eV for each Yb atom beyond its usual error, and divalent YbCl₂ by 0.4, in our tests against measurement. It also puts Yb's filled 4f levels too high, which narrows the gap of a compound of divalent Yb or closes it."], "structure": {"cell": {"a": 4.106}, "sites": [["Yb", "1a", 0, 0, 0], ["B", "6f", 0.2002, 0.5, 0.5]], "relaxed_in": "r²SCAN", "starting_structure": "a calculated one from the Materials Project", "before_relaxation": {"space_group": "Pm-3m", "cell": {"a": 4.128}, "sites": [["Yb", "1a", 0, 0, 0], ["B", "6f", 0.2014, 0.5, 0.5]]}}, "values": {"volume_Å3_per_atom": 9.89, "density_g_per_cm3": 5.71, "formation_energy_eV_per_atom": -0.492, "cohesive_energy_eV_per_atom": 6.07, "band_gap_eV": 0.0, "magnetic_order": "none"}, "notes_on_the_results": {"notes": ["Relaxed YbB₆: space group Pm-3m, 7 atoms in the primitive cell, 9.89 Å³ per atom, 5.71 g/cm³", "Neighbours: Yb has 24 B at 3.02 Å. B has 5 B (1 at 1.64 and 4 at 1.74 Å) and 4 Yb at 3.02 Å.", "Formation energy: −0.492 eV per atom, from fcc Yb (space group Fm-3m) and α-rhombohedral B (space group R-3m).", "Magnetism: no moments survive from a start with parallel spins. The first, coarse run had moments, which died in the relaxation.", "Band gap (r²SCAN): none, as the valence and conduction bands overlap, by at least 0.03 eV. The density of states at the Fermi level, averaged over about 0.1 eV, is 0.26 per eV per atom."]}, "run_times": {"this_calculation": ["VASP, r²SCAN single point, 3 runs (7 atoms): from 56 s (432 k-points) to 96 s (5×5×5 k-mesh, spin-polarised, light settings) on 4 vCPUs, summing to 3.6 min.", "The learned potential PET-OMat, finite-difference Hessian to precondition DFT's relaxation, 2 runs (7 atoms): 9 to 12 s each on 4 vCPUs (Intel Xeon).", "VASP, r²SCAN relaxation, 2 runs (7 atoms, 7×7×7 k-mesh, spin-polarised): 5.6 min (2 steps) and 7.8 min (4 steps) on 4 vCPUs (AMD EPYC).", "VASP, r²SCAN single point with band energies (7 atoms, 686 k-points, bands at 347 k-points): 3.3 min on 4 vCPUs (AMD EPYC).", "Together these used 83 vCPU-minutes."]}}